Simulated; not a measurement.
{"formula": "NaTlAg2Cl6", "space_group": "R3", "property": "spin–orbit splittings at the band edges", "method": {"name": "r²SCAN with spin–orbit coupling", "program": "dft", "known_error": "In our tests on 11 semiconductors with no atom heavier than tellurium, r²SCAN's split-off energies were typically 5% under the measured ones (in Carrier and Wei, arXiv:cond-mat/0403409), while its gaps are usually too narrow, and its spin splittings have had only one test against measurement (Sakano et al., arXiv:1205.3005)."}, "notes": ["The bands, and so the gap, were made self-consistent with spin–orbit coupling, with no atom moved.", "The remaining notes are on the crystal's structure and ground state.", "r²SCAN+rVV10 puts Cu's and Ag's filled d levels too high, so such a compound's gap is typically 1 to 2 eV too narrow, and can close."], "caution": "Some of these results are doubtful; see the notes after them.", "values": {"r²SCAN_gap_without_the_coupling_eV": 1.12, "r²SCAN_gap_with_the_coupling_eV": 1.08, "valence_top_at": "Γ", "conduction_bottom_at": "Γ", "valence_spin_splitting_meV": 0, "valence_spin_splitting_coefficient_α_eV_Å": 0.07, "conduction_spin_splitting_meV": 0, "conduction_spin_splitting_coefficient_α_eV_Å": "under 0.05"}, "structure": {"cell": {"a": 6.808, "c": 18.17}, "sites": [["Na", "3a", 0, 0, 0], ["Tl", "3a", 0, 0, 0.4929], ["Ag", "3a", 0, 0, 0.2913], ["Ag", "3a", 0, 0, 0.7999], ["Cl", "9b", 0.0019, 0.6987, 0.403], ["Cl", "9b", 0.0243, 0.3362, 0.5681]], "relaxed_in": "r²SCAN+rVV10", "starting_structure": "a calculated one from the Alexandria database"}, "ground_state": {"method": "r²SCAN+rVV10", "program": "dft", "energy_above_hull_meV_per_atom": 8, "magnetic_order": "none"}, "notes_on_the_results": {"notes": ["r²SCAN's gap with the coupling, 1.08 eV, is well under HSE06's with spin–orbit coupling, 2.04, which can make the spin splittings many times too large.", "Without the coupling, neither edge is a threefold level that lies clear of the other bands, so no split-off energy is given.", "Spins at the valence edge: the band's two branches lie within 1 meV of each other. Near Γ they part by 2αk, with a linear coefficient α of 0.07 eV Å across [0 0 1] and under 0.05 along it. The spins keep mostly to one axis, along [0 0 1]. Their component along it makes up 100% of their squared length, with each direction of k weighted by its splitting squared. But the spin–orbit field that splits the branches keeps less to one axis than the spins do, since they follow it more fully along some axes than along others. The field's share, which is the largest α² over the sum of α² along α's three principal axes, is 44%, and counts as the overall share. Rashba's pattern makes up 0% of the spins' squared length, with the same weights.", "Spins at the conduction edge: the band's two branches lie within 1 meV of each other. Near Γ they have no splitting that is linear in k, or one with a coefficient under 0.05 eV Å. The fit gives about 0.005, which is too small to be resolved here."]}, "run_times": {"this_property": ["r²SCAN single point, 2 runs (10 atoms): 10 s (50 k-points) and 20 s (196 k-points) on 4 vCPUs (Intel Xeon).", "r²SCAN single point with band energies, 2 runs (10 atoms, 50 k-points): 9 s (bands at 3 k-points) and 34 s (bands at 40 k-points) on 4 vCPUs (Intel Xeon).", "r²SCAN+SOC single point with band energies (10 atoms, 50 k-points, with a search for the band edges over many further k-points): 28 s on 16 vCPUs (Intel Xeon).", "Together these used 12 vCPU-minutes."]}}